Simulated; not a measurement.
{"formula": "ZnSnP2", "space_group": "I-42d", "property": "point defect", "of": {"defect": "Sn on Zn's site"}, "method": {"name": "r²SCAN supercell at one k-point, searched from several starting structures in PBEsol, corrected for its size, and set against HSE06's band edges", "program": "VASP 6.6.1, with our DFT code for the band edges and the permittivity, and pydefect 0.10.1 for the correction", "known_error": "This sort of defect wasn't checked systematically, but donors' levels deeper than 0.1 eV were 0.4 eV from measured ones on average, and anion vacancies' 0.6 eV; formation energies were 0.5 eV off for Schottky and Frenkel pairs, nearly all in halides, and a like calculation of neutral oxygen vacancies was 0.8 eV off."}, "notes": ["Charges from +2 to −2 were calculated, in a supercell of 48 atoms whose images lie 10.6 Å apart. There, at one mean-value k-point, away from Γ, VASP relaxed 17 defect structures with PBEsol, and then, with r²SCAN, the best at each charge that the defect held. A relaxation stops, often at its first step in the second functional, once it is predicted to gain under 4 meV more in the first or 8 meV in the second, and that gain is counted. One that runs out of steps may have up to 50 meV left. The size correction (after Kumagai and Oba) uses a static permittivity of 12.7 to 13.0 by axis.", "The remaining notes are on the crystal's structure and ground state.", "The gap in r²SCAN is typically 20 to 30% too narrow, by our tests."], "caution": "Some of these results are doubtful; see the notes after them.", "structure": {"cell": {"a": 5.65, "c": 11.325}, "sites": [["Zn", "4a", 0, 0, 0], ["Sn", "4b", 0, 0, 0.5], ["P", "8d", 0.2283, 0.25, 0.125]], "relaxed_in": "r²SCAN", "starting_structure": "a calculated one from the Materials Project"}, "values": {"host_band_gap_eV": 1.67, "stable_charges": [2, 1, 0], "transition_levels": [{"charges": "+2/+1", "above_valence_band_eV": 1.38, "below_conduction_band_eV": 0.29}, {"charges": "+1/0", "above_valence_band_eV": 1.44, "below_conduction_band_eV": 0.23}], "formation_energy_with_fermi_level_at_valence_band_top_eV": {"+2": -0.79, "+1": 0.6, "0": 2.04, "-1": 3.81, "-2": 5.52}, "formation_energy_with_fermi_level_in_mid_gap_eV": 0.89, "growth_for_these_energies": {"favours_the_defect": "most", "chemical_potentials_from_elements_at_0_K_eV": {"Sn": 0.0, "Zn": -0.89}, "in_equilibrium_with": ["solid SnP from our own calculations"]}, "opposite_growth": {"chemical_potentials_from_elements_at_0_K_eV": {"Sn": -0.1, "Zn": -0.2}, "in_equilibrium_with": ["solid ZnP₂ from the Materials Project", "solid Zn₃P₂ from the Materials Project"], "adds_to_formation_energy_eV": 0.8}, "unpaired_electrons": {"+2": 0, "+1": 1, "0": 0}}, "ground_state": {"method": "r²SCAN", "program": "our DFT code", "energy_above_hull_meV_per_atom": 0, "magnetic_order": "none"}, "notes_on_the_results": {"notes": ["Aligned by the mean electrostatic potential, HSE06's valence-band top lies 0.28 eV below r²SCAN's, and its conduction-band bottom 0.14 eV above r²SCAN's, whose gap is 1.25 eV with the supercell's settings. These values leave out spin–orbit coupling, which narrows the ground state's gap by 0.02 eV. Unless it is said below, a deep level stays put while those edges move, so its depth changes by that edge's shift.", "No negative state was found to be stable in the gap (though the crossing (0/−1) lies only 0.10 eV inside the conduction band). At a charge of +1 the electron has a wide orbital made of the band's own states, so that electron's energy is counted from the conduction-band bottom, and moves with it from r²SCAN to HSE06.", "At a charge of +2, it has 4 P at 2.51 Å, where Zn had 4 P at 2.38 Å. At a charge of +1, with one unpaired electron and 38% of the atoms' spin on one Sn and two P, it has 4 P at 2.56 Å, where Zn had 4 P at 2.38 Å. At a charge of 0, it has 4 P at 2.62 to 3.20 Å, where Zn had 4 P at 2.38 Å, and lies 0.4 Å off the site, and one P atom has moved 1.2 Å away from the defect's site.", "At a charge of −2 it or the atoms near it can rearrange, but the best such structure that was found misses being stable by 0.14 eV where it comes nearest: it has 3 P at 2.63 to 2.79 Å and 1 Sn at 3.01 Å, where Zn had 4 P at 2.38 Å (of which 1 P is now 3.27 Å away), and lies 0.7 Å off the site, and one P atom has moved 1.6 Å away from the defect's site.", "The following capture's numbers are only for information, and aren't settled, since a carrier has a wide orbital, which so small a cell confines. At a charge of +1 the defect can capture a hole from the valence-band top, which frees 1.38 eV. The atoms then move, by 1.4 amu^½ Å in mass-weighted distance, and give 0.10 eV to phonons, so the emission peaks at 1.28 eV. Of that relaxation, 0.02 eV is the correction for the cell's size, mostly for the ions' polarisation beyond it. The motion and its forces are only those within the cell. They relax too little within the cell for the phonons' energy to be told from noise, but by a classical estimate the band is 0.17 eV wide at half its height at 300 K. As it came, that energy is 34 meV, for a Huang–Rhys factor of 2.9, which is only for information. The two states' parabolas cross 4.1 eV up, which is the classical barrier to capture without light. Any error in HSE06's gap passes into these energies.", "With the Fermi level less than 0.39 eV above the valence-band top its energy is below zero, so it would form until it had pushed the Fermi level back.", "The charge +1 is stable by only 0.03 eV, which is within this method's error, so it may not be stable at all. Only the nearest neighbours are listed, so longer bonds may be left out."]}, "run_times": {"this_property": ["Our DFT code, r²SCAN single point (8 atoms, 75 k-points): 4 s on 4 vCPUs (AMD EPYC 9R45).", "Our DFT code, HSE06 single point with band energies (8 atoms, 75 k-points, bands at 2 k-points): 29 s on 16 vCPUs (AMD EPYC).", "Our DFT code, r²SCAN single point with band energies (8 atoms, 5×5×5 k-mesh, bands at 4 k-points): 10 s on 4 vCPUs (AMD EPYC).", "Our DFT code, r²SCAN DFPT Γ-point phonons, permittivity and Born charges with their ground state (8 atoms, 147 k-points, 8×8×8 k-mesh for the density and further k-points of its own for the field's response): 30 s on 16 vCPUs (AMD EPYC).", "pydefect, finite-size charge corrections, 22 runs: 2 to 4 s each on 4 vCPUs, summing to 55 s.", "Its runs, timed or not, include those on the perfect crystal, and any on an element, but not those behind its hull of competing phases."]}}